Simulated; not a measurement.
{"material": "amorphous SiO₂/largely crystalline HfO₂ with an oxide layer of 75% Sn and 25% Na", "family": "dipole layers between amorphous silica and largely crystalline hafnia", "design": {"dopant": "Na", "codopant": "Sn", "share": 75}, "added_cations_1e14_per_cm2": {"Na": 1.81, "Sn": 5.44}, "method": "Learned potentials made this structure. NEP89 quenched the two films, and PET-MAD relaxed them, and then, with every mass set to 25 u, melted the middle of the stack at 5000 K, held it at 3200 K for 4.5 ps, cooled it to 1400 K in 9 ps and then to 100 K, and relaxed it. r²SCAN at 500 eV (PAW, Γ point, dipole correction) then relaxed it for up to 12 steps, towards 0.12 eV/Å. Atoms tagged 0 stayed where the potentials put them, and those tagged 2 moved as one body. The undoped stacks' and crystalline oxides' values were calculated beforehand in the DFT code, with the same PAW files. A threshold shift is the vacuum step of a blank, which is the same stack with a layer of HfO₂, less this stack's.", "check_against_measurements": "This method missed its check: for six elements, differences between mean shifts were 0.32 V off, where 0.25 was allowed and predicting no change gives 0.44. That supports a large change's direction, and not its size. The other quantities are unchecked. No measured shift was compared for Na. No measured shift was compared for Sn.", "limits": "There is no silicon channel, gate metal or fixed charge, and the layer was put at the interface by hand. The potentials have no explicit long-range electrostatics. PET-MAD's energies favour large dipoles more than r²SCAN's do, so it probably exaggerates differences between layers. The slab's free faces can set its gap. The melt's height is fixed by an assumed volume for each oxide, which the added thickness mostly repeats.", "note": "This is one small glass. Its step scatters from glass to glass by 0.6 to 1.2 V, depending on the layer, so only the mean of many is a prediction. A state's shares are as the DFT code divides it among the atoms, and another division would give other shares.", "zero_of_the_shifts": "The blank only adds HfO₂ to HfO₂, which should shift nothing, yet its vacuum step lies 0.26 ± 0.05 V from that of the stack with no layer, for an unknown cause. So the zero of these shifts is unsure by about that much, and those from the blank were mostly more negative than the measured ones.", "threshold_shift_of_all_cells_V": {"mean": -0.454, "standard_error": 0.077, "cells": 123, "mean_from_the_stack_with_no_layer": -0.196}, "r2SCAN": {"vacuum_step_hafnia_less_silica_eV": -0.853, "slab_gap_eV": 3.118, "highest_filled_state_shares": {"O": 0.94, "Si": 0.0, "Hf": 0.06, "Na": 0.0, "Sn": 0.0}, "lowest_empty_state_shares": {"O": 0.63, "Si": 0.03, "Hf": 0.04, "Na": 0.02, "Sn": 0.28}, "threshold_shift_V": -0.202, "largest_force_left_eV_per_angstrom": 0.09, "dopants": {"Na": {"effective_coordination_number": 4.08, "oxygen_bond_angstrom": 2.401, "share_of_its_oxygens_on_Si": 0.78, "share_of_its_oxygens_on_Hf": 0.33}, "Sn": {"effective_coordination_number": 4.6, "oxygen_bond_angstrom": 2.006, "share_of_its_oxygens_on_Si": 0.27, "share_of_its_oxygens_on_Hf": 0.59}}, "Si_O_Si_bridges": 44, "oxygens_on_one_Si": 8, "O_O_bonds": 0}, "structure_from_the_learned_potentials": {"cell_angstrom": [10.5, 10.5, 29.0], "elements": "O Si O O O Si Si Si Si O O Si O O Si O O Si O O O Si O O O O O Si Si Si O O O O O Si O Si O Si O O O Si Si O O O Si Si O O Si O Si O O O O O O Si O O Si O O O O O O Si Hf O O Hf O Hf O Hf O O Hf O Hf O O O O O Hf Hf Hf O O Hf O O O Hf O Hf O Hf O O O O Hf Hf Hf Hf O Hf O O O Hf O O O O O Hf O Hf O O O O Hf O O O O Hf O O O O O Hf O O O Na O O Sn O O Sn Sn O O O O Sn O Sn Na O Sn O O", "tags": "000101101000011110101101111000110100010111000001100111101000011001010111222211211122221111112221221122221111221112222112212122111112211121222211111111111111111111111", "positions_angstrom": [[9.705, 2.914, 5.242], [5.353, 4.503, 6.652], [2.316, 9.972, 5.766], [5.914, 3.532, 10.557], [0.91, 6.389, 7.582], [9.706, 7.942, 11.846], [6.515, 9.777, 10.912], [0.956, 6.766, 5.983], [2.114, 7.565, 11.403], [6.154, 0.969, 7.848], [7.594, 1.298, 5.68], [10.492, 2.656, 8.392], [0.578, 3.699, 7.296], [7.092, 8.639, 9.94], [4.468, 2.712, 10.704], [1.734, 7.453, 9.853], [2.251, 10.269, 10.32], [9.18, 1.547, 6.018], [7.559, 0.518, 10.908], [6.654, 5.392, 6.273], [0.739, 4.075, 11.938], [2.674, 0.656, 11.697], [1.204, 1.643, 8.77], [2.611, 10.353, 13.095], [9.075, 9.421, 12.184], [1.536, 1.805, 11.532], [9.368, 6.825, 12.954], [7.882, 5.614, 7.279], [3.874, 9.891, 6.303], [2.011, 6.292, 8.768], [0.792, 8.217, 12.04], [6.65, 6.1, 10.063], [5.508, 2.968, 6.136], [2.245, 6.052, 12.05], [10.183, 0.298, 5.669], [0.75, 9.684, 6.232], [4.953, 0.424, 5.6], [7.745, 7.241, 9.576], [9.308, 1.839, 7.617], [2.098, 4.675, 11.212], [10.123, 10.489, 10.062], [3.463, 3.858, 11.257], [0.666, 5.363, 5.16], [6.073, 1.426, 6.282], [3.725, 6.947, 6.465], [9.153, 5.271, 6.434], [5.13, 4.514, 8.274], [1.899, 4.918, 9.606], [0.179, 2.64, 11.353], [10.303, 4.247, 5.975], [4.221, 5.457, 6.008], [10.065, 3.106, 9.897], [1.043, 0.086, 9.226], [0.063, 1.463, 17.667], [6.318, 4.625, 9.413], [3.804, 10.355, 7.867], [7.881, 3.615, 18.065], [2.442, 7.147, 5.529], [4.506, 8.368, 6.228], [0.769, 9.697, 7.865], [0.193, 8.203, 5.766], [10.141, 1.069, 16.136], [6.191, 9.318, 12.434], [7.91, 7.113, 7.929], [4.909, 0.551, 8.817], [3.557, 8.206, 11.662], [7.689, 4.542, 8.5], [4.269, 1.998, 9.263], [3.37, 6.848, 8.062], [5.197, 10.182, 10.104], [9.16, 7.294, 10.424], [9.12, 0.301, 11.291], [0.888, 6.517, 23.402], [0.88, 2.515, 21.834], [0.888, 5.04, 22.018], [4.386, 1.263, 23.414], [3.242, 1.161, 16.942], [9.525, 10.341, 18.601], [2.638, 5.366, 23.834], [0.824, 2.672, 19.553], [6.08, 8.772, 20.071], [9.486, 8.997, 20.19], [6.136, 3.926, 22.308], [6.138, 0.115, 23.84], [0.884, 1.26, 23.413], [7.884, 10.294, 22.019], [2.374, 1.308, 19.549], [2.61, 3.732, 20.232], [2.284, 6.732, 18.74], [4.691, 6.271, 17.773], [8.737, 7.359, 16.755], [4.104, 2.457, 19.751], [7.886, 6.516, 23.404], [4.383, 7.764, 21.826], [0.886, 10.295, 22.012], [3.546, 7.455, 16.448], [2.635, 2.557, 23.788], [7.881, 2.516, 21.828], [8.273, 4.392, 14.128], [6.184, 10.054, 18.296], [6.139, 7.806, 23.782], [7.885, 1.265, 23.412], [4.387, 10.291, 22.025], [2.636, 3.924, 22.312], [2.154, 6.156, 15.863], [8.967, 2.056, 15.581], [9.646, 5.428, 16.222], [0.831, 1.056, 15.059], [6.136, 9.178, 22.31], [9.635, 9.181, 22.298], [2.848, 10.228, 18.347], [6.079, 4.82, 18.31], [9.784, 1.296, 19.987], [4.387, 6.511, 23.409], [2.63, 7.809, 23.779], [9.628, 2.56, 23.79], [7.882, 7.766, 21.819], [0.786, 7.837, 19.65], [4.415, 8.774, 18.009], [9.637, 5.371, 23.832], [4.385, 5.04, 22.019], [4.589, 3.341, 17.997], [9.636, 7.811, 23.769], [4.434, 7.456, 19.623], [4.383, 2.512, 21.829], [2.635, 9.177, 22.304], [4.136, 1.811, 14.586], [9.659, 3.772, 20.238], [2.814, 8.821, 20.159], [7.948, 8.724, 18.13], [7.902, 7.323, 19.774], [9.637, 0.116, 23.83], [6.136, 5.365, 23.832], [4.548, 7.816, 14.83], [7.616, 0.779, 18.902], [8.124, 2.557, 19.763], [2.632, 0.114, 23.833], [6.1, 6.178, 19.933], [7.886, 5.043, 22.017], [0.888, 7.765, 21.815], [6.133, 2.557, 23.783], [9.634, 3.928, 22.313], [6.13, 3.47, 20.079], [0.089, 7.481, 17.523], [7.715, 7.615, 15.077], [0.561, 5.457, 13.984], [6.013, 6.267, 12.748], [9.548, 1.691, 12.039], [2.702, 0.46, 15.045], [4.755, 0.621, 19.162], [6.247, 3.871, 16.133], [8.302, 3.83, 16.067], [4.949, 7.882, 12.958], [9.694, 6.531, 19.776], [7.576, 6.225, 17.842], [0.945, 9.603, 18.624], [9.398, 10.12, 16.446], [4.983, 2.213, 16.323], [6.073, 0.527, 16.547], [0.977, 5.676, 17.387], [7.569, 10.192, 14.874], [4.12, 1.458, 11.691], [7.674, 6.169, 13.735], [2.599, 9.277, 16.255], [0.972, 3.879, 17.985]]}, "structure_after_r2SCAN": {"cell_angstrom": [10.5, 10.5, 29.0], "elements": "O Si O O O Si Si Si Si O O Si O O Si O O Si O O O Si O O O O O Si Si Si O O O O O Si O Si O Si O O O Si Si O O O Si Si O O Si O Si O O O O O O Si O O Si O O O O O O Si Hf O O Hf O Hf O Hf O O Hf O Hf O O O O O Hf Hf Hf O O Hf O O O Hf O Hf O Hf O O O O Hf Hf Hf Hf O Hf O O O Hf O O O O O Hf O Hf O O O O Hf O O O O Hf O O O O O Hf O O O Na O O Sn O O Sn Sn O O O O Sn O Sn Na O Sn O O", "tags": "000101101000011110101101111000110100010111000001100111101000011001010111222211211122221111112221221122221111221112222112212122111112211121222211111111111111111111111", "positions_angstrom": [[9.705, 2.914, 5.242], [5.353, 4.503, 6.652], [2.316, 9.972, 5.766], [5.906, 3.473, 10.545], [0.91, 6.389, 7.582], [9.593, 7.918, 11.822], [6.43, 9.772, 10.982], [0.956, 6.766, 5.983], [2.103, 7.565, 11.452], [6.154, 0.969, 7.848], [7.594, 1.298, 5.68], [10.492, 2.656, 8.392], [0.578, 3.699, 7.296], [7.036, 8.553, 10.127], [4.445, 2.673, 10.718], [1.769, 7.447, 9.881], [2.161, 10.266, 10.322], [9.18, 1.547, 6.018], [7.492, 0.506, 10.923], [6.654, 5.392, 6.273], [0.697, 4.141, 11.885], [2.548, 0.692, 11.667], [1.204, 1.643, 8.77], [2.215, 10.469, 13.064], [9.083, 9.44, 12.124], [1.502, 1.907, 11.4], [9.006, 6.872, 12.909], [7.882, 5.614, 7.279], [3.874, 9.891, 6.303], [2.011, 6.292, 8.768], [0.679, 7.972, 12.118], [6.691, 6.038, 10.091], [5.508, 2.968, 6.136], [2.336, 6.036, 12.025], [10.183, 0.298, 5.669], [0.75, 9.684, 6.232], [4.953, 0.424, 5.6], [7.724, 7.223, 9.586], [9.308, 1.839, 7.617], [2.12, 4.672, 11.196], [10.038, 10.53, 9.99], [3.468, 3.831, 11.256], [0.666, 5.363, 5.16], [6.073, 1.426, 6.282], [3.725, 6.947, 6.465], [9.153, 5.271, 6.434], [5.13, 4.514, 8.274], [1.924, 4.908, 9.587], [0.126, 2.708, 11.302], [10.303, 4.247, 5.975], [4.221, 5.457, 6.008], [10.019, 3.167, 9.849], [0.988, 0.094, 9.216], [-0.792, 1.656, 17.312], [6.319, 4.587, 9.419], [3.804, 10.355, 7.867], [6.962, 3.966, 17.798], [2.442, 7.147, 5.529], [4.506, 8.368, 6.228], [0.769, 9.697, 7.865], [0.193, 8.203, 5.766], [9.232, 1.257, 15.811], [5.993, 9.515, 12.52], [7.91, 7.113, 7.929], [4.909, 0.551, 8.817], [3.399, 8.385, 11.861], [7.689, 4.542, 8.5], [4.243, 1.974, 9.274], [3.37, 6.848, 8.062], [5.173, 10.146, 10.073], [9.175, 7.287, 10.358], [9.07, 0.324, 11.252], [-0.055, 6.83, 23.128], [-0.063, 2.827, 21.56], [-0.055, 5.353, 21.744], [3.443, 1.576, 23.14], [2.337, 1.452, 16.715], [8.571, 10.645, 18.296], [1.695, 5.679, 23.56], [-0.12, 3.035, 19.245], [5.17, 9.136, 19.808], [8.509, 9.297, 19.883], [5.192, 4.239, 22.034], [5.195, 0.427, 23.566], [-0.059, 1.572, 23.14], [6.941, 10.606, 21.746], [1.421, 1.647, 19.257], [1.645, 4.064, 19.934], [1.178, 7.095, 18.26], [3.703, 6.579, 17.667], [7.643, 7.824, 16.366], [3.159, 2.79, 19.484], [6.944, 6.828, 23.13], [3.44, 8.076, 21.552], [-0.057, 10.608, 21.738], [2.543, 7.711, 16.316], [1.692, 2.869, 23.514], [6.938, 2.829, 21.554], [7.39, 4.314, 13.796], [5.209, 10.445, 17.969], [5.196, 8.119, 23.508], [6.942, 1.577, 23.138], [3.444, 10.604, 21.751], [1.693, 4.237, 22.038], [1.186, 6.42, 15.594], [8.039, 2.264, 15.336], [8.526, 5.782, 15.815], [-0.09, 1.201, 14.716], [5.193, 9.49, 22.036], [8.692, 9.493, 22.024], [1.878, 10.518, 18.133], [5.162, 5.178, 18.079], [8.854, 1.629, 19.633], [3.444, 6.823, 23.135], [1.687, 8.121, 23.505], [8.686, 2.873, 23.516], [6.939, 8.078, 21.545], [-0.172, 8.114, 19.382], [3.504, 9.11, 17.768], [8.694, 5.684, 23.558], [3.442, 5.352, 21.745], [3.647, 3.708, 17.739], [8.694, 8.124, 23.495], [3.618, 7.84, 19.417], [3.44, 2.825, 21.555], [1.692, 9.49, 22.03], [2.993, 2.344, 14.374], [8.714, 4.079, 19.963], [1.88, 9.089, 19.875], [6.922, 9.116, 17.811], [7.007, 7.672, 19.478], [8.694, 0.429, 23.556], [5.193, 5.677, 23.558], [3.799, 7.98, 14.861], [6.673, 1.131, 18.583], [7.176, 2.875, 19.493], [1.688, 0.427, 23.559], [5.243, 6.518, 19.714], [6.943, 5.356, 21.743], [-0.055, 8.078, 21.542], [5.19, 2.87, 23.509], [8.691, 4.241, 22.039], [5.187, 3.81, 19.806], [-1.078, 7.808, 17.198], [6.702, 7.741, 14.574], [0.469, 5.743, 13.614], [5.558, 6.423, 12.464], [9.506, 1.733, 11.963], [1.816, 0.737, 14.869], [3.816, 0.962, 18.927], [5.319, 4.212, 15.872], [7.364, 4.058, 15.798], [4.804, 8.051, 13.214], [8.761, 6.813, 19.528], [6.588, 6.644, 17.537], [-0.02, 9.878, 18.387], [8.426, 10.334, 16.106], [3.969, 2.64, 16.045], [5.087, 0.954, 16.234], [-0.162, 6.026, 17.004], [6.617, 11.075, 14.469], [4.049, 1.408, 11.704], [7.234, 6.173, 13.417], [1.644, 9.558, 16.078], [-0.141, 4.225, 17.641]]}, "run_times": ["melt and quench of 2 cells with the learned potential PET-MAD, 64 runs (165 atoms): 2,116 to 9,102 s each on 4 vCPUs (AMD EPYC, Intel Xeon).", "r²SCAN relaxation, 128 runs (165 atoms): 138 to 1,027 s each on 16 vCPUs (AMD EPYC, Intel Xeon).", "HSE06 single point, 4 runs (165 atoms): 750 to 912 s each on 16 vCPUs (Intel Xeon)."]}